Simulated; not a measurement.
{"formula": "CaC2", "space_group": "I4/mmm", "property": "surface energy and band edges", "of": {"face": "(1 1 0)", "termination": "CaC2, with CaC2 at 2.73 Å beneath it as cut"}, "method": {"name": "r²SCAN on a slab, with HSE06 for the band edges that are marked so", "program": "dft", "known_error": "In our tests on ten faces, ionisation energies were on average 0.4 eV off in HSE06 and 0.8 in r²SCAN, and up to 1.1 and 1.7 too low (MgO), and seven faces' affinities 0.3 and 0.4 eV off on average, and up to 0.9 and 1.2; the surface energy is untested."}, "notes": ["The cut breaks 22.9 Ca–C (2.80 Å) bonds per nm², for the two new faces together.", "The slab is bare and stoichiometric. A learned potential (PET-OMat) chose its cut and starting positions, from which r²SCAN relaxed it, with its middle held. A reconstruction may have been missed.", "The remaining notes are on the crystal's structure and ground state.", "The gap in r²SCAN is typically 20 to 30% too narrow, by our tests."], "structure": {"cell": {"a": 3.866, "c": 6.393}, "sites": [["Ca", "2a", 0, 0, 0], ["C", "4e", 0, 0, 0.4021]], "relaxed_in": "r²SCAN", "starting_structure": "a calculated one from the Materials Project", "slab": {"atoms": 24, "thickness_A": 21.9, "surface_cell": {"a": 4.21, "b": 4.21, "gamma": 98.9}}}, "values": {"surface_energy_J_per_m2": 0.46, "ionisation_energy_eV": 5.19, "electron_affinity_eV": 3.53, "ionisation_energy_hse06_eV": 5.83, "electron_affinity_hse06_eV": 3.22, "gap_at_face_eV": 1.66, "tensile_surface_stress_averaged_over_directions_N_per_m": 1.0, "outer_atoms_move_out_from_slab_middle_A": {"C": 0.03, "Ca": -0.07}}, "ground_state": {"method": "r²SCAN", "program": "dft", "energy_above_hull_meV_per_atom": 94, "magnetic_order": "none"}, "run_times": {"this_property": ["The learned potential PET-OMat, first guess at the structure, which DFT may not use (3 atoms): 10 s on 4 vCPUs (AMD EPYC).", "The learned potential PET-OMat, screening and relaxations of candidate slabs, 3 runs (at most 128 atoms): from 65 s (1 face) to 3.1 min (13 faces) on 16 vCPUs, summing to 6.1 min.", "r²SCAN relaxation in a fixed cell (18 atoms, 16 k-points, cell with vacuum, 3 steps): 11 s on 4 vCPUs (AMD EPYC).", "r²SCAN relaxation in a fixed cell, 7 runs (cell with vacuum): from 9 s (24 atoms, 16 k-points, 2 steps) to 35 s (90 atoms, 6 k-points, 5 steps) on 16 vCPUs (AMD EPYC), summing to 2.1 min.", "r²SCAN single point, 11 runs: from 4 s (3 atoms, 225 k-points) to 25 s (60 atoms, 2 k-points, cell with vacuum) on 4 vCPUs (AMD EPYC), summing to 2.0 min.", "r²SCAN single point, 5 runs (cell with vacuum): from 9 s (21 atoms, 36 k-points) to 42 s (90 atoms, 8 k-points) on 16 vCPUs (AMD EPYC), summing to 1.8 min.", "r²SCAN single point with band energies, 4 runs (cell with vacuum): from 15 s (24 atoms, 25 k-points, bands at 34 k-points) to 73 s (90 atoms, 8 k-points, bands at 14 k-points) on 16 vCPUs (AMD EPYC), summing to 2.2 min.", "r²SCAN single point with band energies, 2 runs (3 atoms, bands at 1 k-point): 4 s (6×6×6 k-mesh) and 4 s (128 k-points) on 4 vCPUs (AMD EPYC).", "HSE06 single point with band energies (3 atoms, 6×6×6 k-mesh, bands at 3 k-points): 7 s on 16 vCPUs (AMD EPYC).", "HSE06 single point, 4 runs (cell with vacuum): from 31 s (18 atoms, 9 k-points) to 4.8 min (60 atoms, 2 k-points) on 16 vCPUs (AMD EPYC), summing to 9.2 min.", "Together these used 5.9 vCPU-hours.", "These runs were for 4 cuts of its faces together."]}}